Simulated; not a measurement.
{"formula": "Mn2Cu3Ge", "space_group": "P6_3/mmc", "property": "altermagnetism and spin splitting", "method": {"name": "r²SCAN", "program": "dft", "known_error": "Its classing of a given order agreed with a second analysis for all 137 antiferromagnets in our tests, so it is as sure as the calculated order and structure."}, "notes": ["The remaining notes are on the crystal's structure and ground state.", "r²SCAN can give a metal moments that are too large, or that the real one lacks, and can choose the wrong order.", "r²SCAN's large moments on Mn made several metals' volumes over 5% too large in our tests."], "caution": "The crystal's structure or ground state is in some doubt; see the notes after the results.", "structure": {"cell": {"a": 4.882, "c": 7.794}, "sites": [["Mn", "4f", "1/3", "2/3", 0.0624], ["Cu", "6h", 0.8286, 0.6572, 0.25], ["Ge", "2a", 0, 0, 0]], "relaxed_in": "r²SCAN", "starting_structure": "a calculated one from the Materials Cloud three-dimensional crystals database, as copied in the data set Massive Atomic Diversity"}, "values": {"is_altermagnet": false, "largest_spin_moment_within_a_sphere_μB": 4.1, "best_other_order_less_best_altermagnet_meV_per_magnetic_atom": -70}, "ground_state": {"method": "r²SCAN", "program": "dft", "energy_above_hull_meV_per_atom": 0, "magnetic_order": "antiferromagnetic"}, "notes_on_the_results": {"notes": ["In the calculated order, spins are opposed in all of the Mn–Mn pairs at 2.92 Å and in 2/3 at 2.98 Å. The real crystal's pattern can be another.", "It isn't an altermagnet, since a translation takes one spin's atoms to the other's, which makes the two spins' bands the same at every k-point. Of the orders that were searched, the best altermagnet lies 70 meV per Mn higher. That compares the best order of each sort on the structure and k-points of the search's rougher runs, and so leaves out what each gains by relaxing.", "The remaining notes are on the crystal's structure and ground state.", "In its magnetic order, a distortion strains the crystal by up to 0.7% and shifts atoms by up to 0.03 Å, which is averaged out in the structure that is given."]}}